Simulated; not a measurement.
{"material": "amorphous Y₀.₈Ta₀.₂O₁.₀₃N₀.₄₄ on 4H-SiC", "family": "amorphous insulators on GaN and silicon carbide", "design": {"channel": "4H-SiC", "host": "Y", "guest": "Ta", "share": 0.2, "nitrogen": 0.3}, "what": "one cell of amorphous Y₀.₈Ta₀.₂O₁.₀₃N₀.₄₄", "formula": "Ta8Y32N18O41", "method": "Quenched from the melt with the learned potential PET-MAD, which also gave the vibrations, and relaxed with its cell in r²SCAN (our DFT code). The gap with vibrations is from one snapshot, so its difference from the gap at rest is noisy. A gap is at Γ. It passes over one filled level for every 20 anions, and up to as many empty ones that are spread over fewer than ten atoms. The optical permittivity is from r²SCAN in VASP.", "check_against_measurements": {"summary": "Barriers for holes were compared with 18 photoemission values from three groups, mostly of simple oxides on GaN. A change of insulator within one group's values was 0.63 eV off, against 1.03 eV for predicting no change, but among the metal oxides alone it was hardly better than predicting no change. Barriers for electrons failed the same check (1.6 eV off, no better than no change), and oxynitrides, the interface's own dipole and the other properties are unchecked.", "properties": {"barrier for holes": {"bar": "missed, with an error in a change of 0.63 eV, where 0.5 was allowed and predicting no change gives 1.03", "least_change_taken_as_resolved": "0.65 eV"}}, "failed": {"barrier for electrons": "an error in a change of 1.63 eV, against a bar of 0.50 and 1.60 for predicting no change"}}, "known_limit": "Against 12 measured cases on GaN and SiC, ten of this method's conduction edges were within about 0.8 eV, as often high as low. MgO's was about 3 eV too low, and that of an oxide of Al and Ti 1.5 eV too high. So a change in the barrier for electrons between insulators was no better than predicting none.", "caveats": ["By our own rule, a cell is partly crystallised if its cations' strongest Bragg peak is over half a perfect crystal's. Glassy ones have 0.15 to 0.4 of it, and some lie between.", "The hybrid's gaps of these glasses can miss those of real films by about 2 eV either way. Silica's is 9.9 eV against a measured 8.9 (Afanas'ev and Stesmans, 2000), and MgO's barriers on GaN are 2.3 eV for holes and 0.1 for electrons, against a measured 1.2 and 2.8 (Supardan and colleagues, 2019)."], "quench_ps": 13.8, "partly_crystallised": false, "density_g_cm3": 5.751, "optical_permittivity_zz": 4.459, "gap_ev": {"r2scan": 3.23, "hse06": 3.986, "dielectric_dependent_pbe0": 4.532, "dielectric_dependent_pbe0_with_vibrations": 4.171}, "cations": {"Ta": {"anions_around": 5.0, "median_bond_angstrom": 1.955}, "Y": {"anions_around": 6.156, "median_bond_angstrom": 2.321}}, "largest_force_left_ev_angstrom": 0.038, "structure_from_learned_potential": {"lattice_angstrom": [[11.457, 0.0, 0.0], [0.0, 11.457, 0.0], [0.0, 0.0, 11.457]], "sites_fractional": [["Ta", 0.1221, 0.7994, 0.2175], ["Y", 0.8407, 0.3951, 0.171], ["Ta", 0.847, 0.5836, 0.9128], ["Y", 0.4072, 0.7698, 0.3777], ["Y", 0.3291, 0.3133, 0.1161], ["O", 0.4612, 0.1584, 0.1666], ["O", 0.7201, 0.543, 0.2454], ["Y", 0.4052, 0.8067, 0.0936], ["O", 0.7307, 0.9725, 0.5795], ["O", 0.8909, 0.5587, 0.0729], ["O", 0.4629, 0.4578, 0.0762], ["N", 0.043, 0.9118, 0.1195], ["O", 0.6991, 0.7211, 0.6629], ["Y", 0.4733, 0.0786, 0.9777], ["O", 0.437, 0.7202, 0.9261], ["N", 0.0081, 0.6797, 0.2544], ["O", 0.1268, 0.9114, 0.8734], ["O", 0.8867, 0.3646, 0.3571], ["Y", 0.1367, 0.5369, 0.1774], ["N", 0.2465, 0.8861, 0.6383], ["Y", 0.0876, 0.0237, 0.7217], ["O", 0.2116, 0.1616, 0.1702], ["Ta", 0.6056, 0.2167, 0.2384], ["O", 0.4772, 0.6678, 0.6848], ["Y", 0.332, 0.5616, 0.9595], ["N", 0.2821, 0.4259, 0.2712], ["Y", 0.9667, 0.5184, 0.4526], ["Y", 0.6527, 0.0955, 0.7106], ["O", 0.8944, 0.255, 0.0205], ["O", 0.035, 0.3753, 0.1544], ["O", 0.1044, 0.8918, 0.3668], ["O", 0.2109, 0.4367, 0.0233], ["O", 0.2929, 0.88, 0.2295], ["Y", 0.5858, 0.3863, 0.9464], ["N", 0.6107, 0.9433, 0.8618], ["Y", 0.3594, 0.2631, 0.7788], ["Y", 0.8595, 0.83, 0.6551], ["Y", 0.8786, 0.0102, 0.2139], ["O", 0.3371, 0.9466, 0.9696], ["N", 0.9349, 0.458, 0.8478], ["Y", 0.788, 0.3958, 0.7051], ["O", 0.7782, 0.8678, 0.2749], ["O", 0.961, 0.6797, 0.569], ["O", 0.0489, 0.1471, 0.892], ["Y", 0.052, 0.5669, 0.7278], ["Y", 0.0649, 0.3467, 0.9399], ["Y", 0.8427, 0.2101, 0.4556], ["O", 0.7824, 0.2124, 0.809], ["Y", 0.6512, 0.9385, 0.4097], ["N", 0.454, 0.9641, 0.4143], ["N", 0.6945, 0.5274, 0.8586], ["Y", 0.131, 0.7654, 0.5203], ["O", 0.5984, 0.742, 0.4363], ["O", 0.009, 0.9232, 0.5722], ["O", 0.9524, 0.4155, 0.608], ["N", 0.9266, 0.7053, 0.8206], ["O", 0.3513, 0.3622, 0.5934], ["Y", 0.5373, 0.3269, 0.5366], ["Y", 0.5348, 0.5125, 0.2503], ["Y", 0.1409, 0.3072, 0.599], ["N", 0.7194, 0.1195, 0.3152], ["N", 0.7474, 0.7581, 0.9985], ["O", 0.4316, 0.5683, 0.463], ["N", 0.2177, 0.122, 0.4318], ["O", 0.2295, 0.1504, 0.6908], ["Ta", 0.2674, 0.5227, 0.4178], ["Y", 0.3362, 0.0527, 0.2867], ["Y", 0.1792, 0.0452, 0.0137], ["Y", 0.8144, 0.6963, 0.1949], ["O", 0.476, 0.6901, 0.2227], ["N", 0.2266, 0.668, 0.3534], ["O", 0.5526, 0.9393, 0.1053], ["O", 0.4219, 0.443, 0.8364], ["N", 0.8188, 0.0171, 0.0225], ["N", 0.6523, 0.4846, 0.574], ["O", 0.1191, 0.4054, 0.4251], ["O", 0.4846, 0.1581, 0.6424], ["N", 0.1823, 0.5676, 0.568], ["Y", 0.1055, 0.2683, 0.2924], ["Ta", 0.0726, 0.0408, 0.4499], ["Ta", 0.879, 0.134, 0.9144], ["Y", 0.9566, 0.8557, 0.9418], ["N", 0.6665, 0.3107, 0.1214], ["O", 0.0081, 0.1557, 0.5721], ["O", 0.5386, 0.2181, 0.8668], ["O", 0.7098, 0.2472, 0.5913], ["N", 0.9807, 0.1165, 0.3374], ["O", 0.9026, 0.9838, 0.8002], ["Y", 0.6053, 0.7103, 0.8349], ["Ta", 0.684, 0.9123, 0.0057], ["O", 0.5445, 0.3288, 0.3457], ["Ta", 0.5932, 0.6376, 0.5669], ["Y", 0.2853, 0.8197, 0.8155], ["Y", 0.337, 0.5337, 0.6808], ["Y", 0.3485, 0.0397, 0.5699], ["O", 0.3096, 0.1898, 0.9541], ["O", 0.1709, 0.386, 0.7715], ["O", 0.2179, 0.6985, 0.0959], ["O", 0.2274, 0.6361, 0.8112]]}, "structure_after_r2scan": {"lattice_angstrom": [[11.38, 0.153, 0.007], [0.153, 11.223, -0.057], [0.007, -0.057, 11.76]], "sites_fractional": [["Ta", 0.1237, 0.801, 0.2188], ["Y", 0.8453, 0.3945, 0.1726], ["Ta", 0.8492, 0.5822, 0.9125], ["Y", 0.4106, 0.7663, 0.3738], ["Y", 0.327, 0.3116, 0.1154], ["O", 0.4627, 0.1567, 0.1678], ["O", 0.7275, 0.546, 0.2391], ["Y", 0.405, 0.7986, 0.0939], ["O", 0.7271, 0.9692, 0.5808], ["O", 0.8989, 0.5537, 0.0666], ["O", 0.4594, 0.4557, 0.0671], ["N", 0.0438, 0.9124, 0.1189], ["O", 0.6963, 0.7216, 0.6649], ["Y", 0.4694, 0.0746, 0.9805], ["O", 0.4363, 0.7146, 0.927], ["N", 0.0098, 0.682, 0.2526], ["O", 0.1279, 0.9122, 0.869], ["O", 0.8873, 0.3689, 0.3574], ["Y", 0.1402, 0.5357, 0.1812], ["N", 0.2456, 0.8874, 0.6363], ["Y", 0.086, 0.0262, 0.7194], ["O", 0.2136, 0.1567, 0.1693], ["Ta", 0.6044, 0.2174, 0.241], ["O", 0.4708, 0.6807, 0.6885], ["Y", 0.3269, 0.5574, 0.9501], ["N", 0.2871, 0.42, 0.2744], ["Y", 0.9658, 0.521, 0.4544], ["Y", 0.654, 0.094, 0.7146], ["O", 0.8916, 0.262, 0.0197], ["O", 0.0403, 0.3707, 0.1584], ["O", 0.107, 0.891, 0.3685], ["O", 0.208, 0.4388, 0.0249], ["O", 0.2968, 0.8767, 0.232], ["Y", 0.5878, 0.381, 0.943], ["N", 0.6101, 0.9386, 0.8642], ["Y", 0.3575, 0.2615, 0.7792], ["Y", 0.8565, 0.8315, 0.6568], ["Y", 0.8765, 0.0142, 0.2129], ["O", 0.3356, 0.9421, 0.9722], ["N", 0.9364, 0.4544, 0.8418], ["Y", 0.7867, 0.3977, 0.7062], ["O", 0.7776, 0.8704, 0.2701], ["O", 0.959, 0.6829, 0.5705], ["O", 0.0448, 0.1484, 0.8919], ["Y", 0.0516, 0.567, 0.7256], ["Y", 0.0647, 0.3473, 0.9402], ["Y", 0.8425, 0.2171, 0.4565], ["O", 0.7714, 0.2223, 0.8172], ["Y", 0.654, 0.9371, 0.4113], ["N", 0.4563, 0.9647, 0.4139], ["N", 0.6962, 0.527, 0.8615], ["Y", 0.1306, 0.7658, 0.5202], ["O", 0.6016, 0.7399, 0.4397], ["O", 0.0063, 0.9254, 0.5718], ["O", 0.9498, 0.418, 0.6051], ["N", 0.9244, 0.7057, 0.821], ["O", 0.3514, 0.3584, 0.5916], ["Y", 0.5372, 0.322, 0.5362], ["Y", 0.5447, 0.5033, 0.2342], ["Y", 0.1434, 0.3099, 0.5974], ["N", 0.7204, 0.1223, 0.3187], ["N", 0.7527, 0.7552, 0.9973], ["O", 0.4261, 0.5764, 0.4763], ["N", 0.2164, 0.1233, 0.4332], ["O", 0.2284, 0.1506, 0.6893], ["Ta", 0.2691, 0.5202, 0.4192], ["Y", 0.338, 0.0525, 0.2877], ["Y", 0.1763, 0.0448, 0.0132], ["Y", 0.82, 0.6984, 0.188], ["O", 0.482, 0.6854, 0.223], ["N", 0.228, 0.6657, 0.3527], ["O", 0.5518, 0.9343, 0.1028], ["O", 0.4255, 0.4416, 0.8299], ["N", 0.8164, 0.0215, 0.0223], ["N", 0.6408, 0.4837, 0.5838], ["O", 0.1209, 0.4061, 0.4242], ["O", 0.4853, 0.1545, 0.6458], ["N", 0.1806, 0.5648, 0.5662], ["Y", 0.1091, 0.266, 0.2956], ["Ta", 0.0712, 0.0421, 0.4519], ["Ta", 0.8738, 0.1383, 0.915], ["Y", 0.9594, 0.8571, 0.9375], ["N", 0.6617, 0.3181, 0.1305], ["O", 0.0077, 0.1601, 0.5712], ["O", 0.534, 0.2105, 0.8699], ["O", 0.7117, 0.2444, 0.5958], ["N", 0.9799, 0.1168, 0.3403], ["O", 0.8982, 0.9888, 0.8005], ["Y", 0.6045, 0.7125, 0.8341], ["Ta", 0.6854, 0.9116, 0.005], ["O", 0.5468, 0.3324, 0.3483], ["Ta", 0.5865, 0.6421, 0.5712], ["Y", 0.2917, 0.8205, 0.8106], ["Y", 0.3395, 0.5356, 0.6762], ["Y", 0.3497, 0.0387, 0.5682], ["O", 0.3036, 0.1911, 0.9534], ["O", 0.1747, 0.3883, 0.7703], ["O", 0.2198, 0.6976, 0.099], ["O", 0.2259, 0.6399, 0.8062]]}, "run_times": ["r²SCAN and HSE06 on the channel's crystal in our DFT code (8 atoms): 8 s on 16 vCPUs (Intel Xeon).", "melt, quench and vibrations of the glass with PET-MAD, 6 runs (99 atoms): 2,468 to 2,972 s each on 4 vCPUs (AMD EPYC).", "r²SCAN relaxation of the glass in our DFT code, 6 runs (99 atoms): 147 to 1,969 s each on 16 vCPUs (AMD EPYC, Intel Xeon).", "levels of the glass in our DFT code, once with HSE06 and twice with dielectric-dependent PBE0, 6 runs (99 atoms): 269 to 788 s each on 16 vCPUs (Intel Xeon).", "melt and quench of the insulator on the channel with PET-MAD, 10 runs (275 atoms): 1,098 to 1,495 s each on 16 vCPUs (AMD EPYC).", "r²SCAN relaxation of the stack in our DFT code, 10 runs (371 atoms): 267 to 527 s each on 16 vCPUs (AMD EPYC, Intel Xeon)."]}